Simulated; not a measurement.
{"formula": "Ba2GaSn3", "space_group": "Cm", "property": "Mössbauer parameters", "of": {"nucleus": "119Sn"}, "method": {"name": "r²SCAN", "program": "dft", "known_error": "In our tests its isomer shifts missed 27 measured ones by 0.12 mm/s on average, and its splittings were typically a quarter off, and too large for tin(II)."}, "notes": ["The parameters are for atoms at rest. Velocities are for the γ ray of 23.87 keV. The splitting has the sign of eQVzz, for the excited level's tabulated quadrupole moment Q of −132 mb (Stone, IAEA, INDC(NDS)-0833, 2021). A site's number counts its element's sites in the structure's order.", "The isomer shift is against CaSnO₃ or SnO₂, from the density at the nucleus by a straight line that is fitted to the measured shifts of 27 sites. How well it ranks similar crystals hasn't been tested.", "Spin–orbit coupling is left out, which can move the gradients at and beside Sn. In our tests it moved some heavy elements' by next to nothing, and Bi's in Bi₂Se₃ by over half."], "structure": {"cell": {"a": 13.53, "b": 4.649, "c": 8.065, "beta": 126.5}, "sites": [["Ba", "2a", 0, 0, 0], ["Ba", "2a", 0.4919, 0, 0.4991], ["Ga", "2a", 0.192, 0, 0.8651], ["Sn", "2a", 0.2842, 0, 0.6391], ["Sn", "2a", 0.7014, 0, 0.3718], ["Sn", "2a", 0.776, 0, 0.0972]], "relaxed_in": "r²SCAN", "starting_structure": "a calculated one from the Alexandria database"}, "values": {"sites": {"Sn1": {"isomer_shift_mm_per_s": 2.1, "quadrupole_splitting_mm_per_s": 0.85, "Vzz_1e21_V_per_m2": -9.37, "asymmetry": 0.79, "Vzz_axis": "at 47° to its shortest bond (to Ga)"}, "Sn2": {"isomer_shift_mm_per_s": 2.1, "quadrupole_splitting_mm_per_s": 0.77, "Vzz_1e21_V_per_m2": -9.29, "asymmetry": 0.01, "Vzz_axis": "at 72° to its shortest bond (to Sn)"}, "Sn3": {"isomer_shift_mm_per_s": 2.06, "quadrupole_splitting_mm_per_s": -0.77, "Vzz_1e21_V_per_m2": 9.21, "asymmetry": 0.21, "Vzz_axis": "towards a neighbouring Sn"}}, "mean_isomer_shift_mm_per_s": 2.09}, "ground_state": {"method": "r²SCAN", "program": "dft", "energy_above_hull_meV_per_atom": 18, "magnetic_order": "none"}, "notes_on_the_results": {"notes": ["By Löwdin's projections, Sn1's valence shell holds 1.35 s and 2.74 p electrons, of which the p orbital along the axis of Vzz holds 1.02 electrons, and the two across it 0.86 each on average; Sn2's valence shell holds 1.37 s and 2.76 p electrons, of which the p orbital along the axis of Vzz holds 1.04 electrons, and the two across it 0.86 each on average; Sn3's valence shell holds 1.33 s and 2.74 p electrons, of which the p orbital along the axis of Vzz holds 0.83 electrons, and the two across it 0.96 each on average. These counts move charge from anions to cations, so they compare only between sites with like neighbours, and to about 0.03 electron. In our tests an imbalance of under 0.2 electron followed the gradient poorly. In a few test crystals an s electron was worth about +3.6 mm/s of shift, and a p electron −0.4."]}, "run_times": {"this_property": ["r²SCAN single point with electric field gradients, 2 runs (6 atoms): 22 s (864 k-points) and 35 s (1,944 k-points) on 16 vCPUs (AMD EPYC).", "r²SCAN single point (6 atoms, 432 k-points): 49 s on 4 vCPUs (AMD EPYC).", "Together these used 18 vCPU-minutes."]}}